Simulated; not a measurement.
{"material": "amorphous Dy₀.₈Al₀.₂O₁.₀₉N₀.₂₇ on InGaAs₂", "family": "amorphous insulators on silicon, germanium and other cubic channels", "design": {"channel": "InGaAs2", "host": "Dy", "guest": "Al", "share": 0.2, "nitrogen": 0.2}, "what": "one cell of amorphous Dy₀.₈Al₀.₂O₁.₀₉N₀.₂₇", "formula": "Al9Dy35N12O48", "method": "Quenched from the melt with the learned potential PET-MAD, which also gave the vibrations, and relaxed with its cell in r²SCAN (our DFT code). The gap with vibrations is from one snapshot, so its difference from the gap at rest is noisy. A gap is at Γ. It passes over one filled level for every 20 anions, and up to as many empty ones that are spread over fewer than ten atoms. The optical permittivity is from r²SCAN in VASP.", "check_against_measurements": {"summary": "This method failed its check, against internal photoemission from one group on 12 channels and photoemission from seven groups on silicon. Between channels, a change in the insulator's conduction edge over the channel's valence edge was 0.68 eV off (root mean square), where 0.5 was allowed and predicting no change gives 0.70. A change of insulator was 0.69 eV off for electrons, against 0.64, and 0.87 for holes, against 0.92. Without silica, both were about twice as far off as predicting no change. Against internal photoemission, the conduction edges of insulators other than silica lay 0.5 eV too low on silicon, on average, and 0.5 eV too high on germanium. Barriers for holes were 0.7 eV too high on average, and Al₂O₃'s and HfO₂'s on silicon 0.9 to 2.3 eV too high. Nine of the alloy channels weren't compared, SiGe among them. The channel's gap, which the barrier for electrons subtracts, is unchecked, as are the density, the permittivity and the bonds.", "properties": {}}, "known_limit": "Where our DFT code holds a lanthanide's 4f shell in the core, it uses pslibrary's PAW files with an added f projector. That projector was set by agreement with VASP, so a repeat in VASP isn't wholly independent.", "caveats": ["The learned potential treated Dy as Y. DFT has Dy with its 4f shell in the core, so the edges leave out any 4f levels.", "By our own rule, a cell is partly crystallised if its cations' strongest Bragg peak is over half a perfect crystal's. Glassy ones have 0.15 to 0.4 of it, and some lie between.", "The hybrid's gaps of these glasses can miss those of real films by about 2 eV either way. Silica's is 9.9 eV against a measured 8.9 (Afanas'ev and Stesmans, 2000)."], "quench_ps": 13.8, "partly_crystallised": false, "density_g_cm3": 7.476, "optical_permittivity_zz": 4.1, "gap_ev": {"r2scan": 2.864, "hse06": 3.631, "dielectric_dependent_pbe0": 4.308, "dielectric_dependent_pbe0_with_vibrations": 4.242}, "cations": {"Al": {"anions_around": 4.0, "median_bond_angstrom": 1.804}, "Dy": {"anions_around": 6.029, "median_bond_angstrom": 2.3}}, "largest_force_left_ev_angstrom": 0.038, "structure_from_learned_potential": {"lattice_angstrom": [[11.564, 0.0, 0.0], [0.0, 11.564, 0.0], [0.0, 0.0, 11.564]], "sites_fractional": [["Al", 0.5283, 0.0727, 0.2089], ["O", 0.0908, 0.7664, 0.1867], ["O", 0.8663, 0.6081, 0.0931], ["Al", 0.3447, 0.9659, 0.6837], ["Dy", 0.9175, 0.8435, 0.5004], ["N", 0.9387, 0.3288, 0.0902], ["O", 0.5652, 0.7763, 0.7447], ["Dy", 0.4383, 0.2074, 0.7343], ["O", 0.5657, 0.8199, 0.9905], ["O", 0.6187, 0.7371, 0.2254], ["O", 0.1584, 0.2163, 0.3754], ["Dy", 0.4909, 0.4702, 0.0806], ["O", 0.3885, 0.6034, 0.7103], ["N", 0.4128, 0.046, 0.0955], ["Dy", 0.0561, 0.336, 0.2558], ["Al", 0.6477, 0.2811, 0.5812], ["Dy", 0.9817, 0.6191, 0.2394], ["O", 0.1108, 0.3987, 0.8805], ["Al", 0.135, 0.7902, 0.7598], ["Dy", 0.264, 0.1205, 0.2239], ["O", 0.2715, 0.8326, 0.6999], ["Al", 0.8229, 0.3455, 0.4716], ["Dy", 0.9651, 0.4781, 0.9845], ["O", 0.6414, 0.3514, 0.0482], ["N", 0.0812, 0.9142, 0.8443], ["O", 0.1196, 0.5206, 0.1124], ["O", 0.4522, 0.1715, 0.2986], ["Dy", 0.2873, 0.526, 0.308], ["O", 0.297, 0.9732, 0.3409], ["O", 0.7756, 0.7446, 0.6195], ["O", 0.3664, 0.4319, 0.455], ["O", 0.4118, 0.0053, 0.8149], ["Dy", 0.2166, 0.8117, 0.3284], ["Dy", 0.4112, 0.0675, 0.465], ["O", 0.013, 0.9584, 0.3736], ["Dy", 0.5392, 0.1901, 0.999], ["N", 0.5095, 0.2155, 0.54], ["O", 0.0649, 0.2251, 0.6034], ["Dy", 0.788, 0.2623, 0.1728], ["Al", 0.6874, 0.8663, 0.2787], ["O", 0.8545, 0.4375, 0.8362], ["Al", 0.5171, 0.6587, 0.3172], ["Dy", 0.2618, 0.9892, 0.9599], ["Dy", 0.4509, 0.8472, 0.1383], ["Dy", 0.9674, 0.3568, 0.7055], ["O", 0.0994, 0.5001, 0.3502], ["Dy", 0.9772, 0.1356, 0.4653], ["N", 0.2894, 0.1025, 0.6237], ["O", 0.9524, 0.1861, 0.8192], ["Dy", 0.0519, 0.5891, 0.5206], ["Dy", 0.3756, 0.727, 0.5692], ["Dy", 0.5978, 0.9438, 0.847], ["Dy", 0.4478, 0.6929, 0.8796], ["O", 0.7825, 0.9737, 0.9239], ["O", 0.7869, 0.883, 0.1581], ["O", 0.3448, 0.3945, 0.1846], ["O", 0.7115, 0.9568, 0.6962], ["N", 0.8915, 0.2727, 0.3479], ["N", 0.9116, 0.6736, 0.4091], ["O", 0.8991, 0.0852, 0.1126], ["O", 0.8964, 0.463, 0.5469], ["O", 0.1274, 0.4528, 0.6311], ["N", 0.6611, 0.1107, 0.1325], ["O", 0.5271, 0.5135, 0.2656], ["N", 0.3645, 0.704, 0.2522], ["O", 0.3452, 0.3641, 0.691], ["O", 0.6579, 0.5556, 0.7005], ["Dy", 0.5071, 0.3429, 0.3655], ["O", 0.7493, 0.8886, 0.4135], ["Dy", 0.7931, 0.1202, 0.7405], ["Dy", 0.7473, 0.5889, 0.5014], ["Dy", 0.027, 0.1769, 0.0], ["O", 0.5913, 0.34, 0.7172], ["Dy", 0.23, 0.2971, 0.546], ["Dy", 0.6758, 0.4346, 0.8573], ["O", 0.223, 0.6844, 0.4666], ["O", 0.94, 0.0029, 0.6353], ["O", 0.3293, 0.8051, 0.9916], ["O", 0.0283, 0.7559, 0.6493], ["O", 0.1603, 0.2435, 0.126], ["O", 0.592, 0.5834, 0.9569], ["O", 0.1517, 0.6632, 0.8464], ["Dy", 0.6287, 0.8578, 0.5561], ["Dy", 0.8979, 0.8691, 0.7856], ["O", 0.3365, 0.5515, 0.9681], ["N", 0.8032, 0.2375, 0.5928], ["Dy", 0.7208, 0.7132, 0.0407], ["N", 0.547, 0.6784, 0.4755], ["Dy", 0.4927, 0.4729, 0.6147], ["O", 0.4202, 0.3225, 0.9443], ["Dy", 0.1984, 0.6762, 0.032], ["Dy", 0.2356, 0.4997, 0.777], ["Dy", 0.1014, 0.0857, 0.7349], ["Al", 0.7698, 0.0147, 0.071], ["N", 0.6671, 0.4012, 0.4695], ["O", 0.445, 0.914, 0.5736], ["O", 0.6126, 0.1404, 0.8367], ["O", 0.7855, 0.7281, 0.8602], ["Al", 0.6967, 0.6941, 0.7426], ["O", 0.1926, 0.1511, 0.8933], ["O", 0.1434, 0.0105, 0.1152], ["Dy", 0.9913, 0.936, 0.1902], ["Dy", 0.2479, 0.3613, 0.0159], ["O", 0.555, 0.9458, 0.2882]]}, "structure_after_r2scan": {"lattice_angstrom": [[11.359, -0.052, 0.053], [-0.052, 11.82, -0.31], [0.053, -0.31, 11.368]], "sites_fractional": [["Al", 0.5297, 0.0763, 0.204], ["O", 0.0911, 0.7598, 0.1916], ["O", 0.8609, 0.6025, 0.0939], ["Al", 0.3469, 0.9665, 0.6772], ["Dy", 0.921, 0.8424, 0.5004], ["N", 0.9402, 0.319, 0.0904], ["O", 0.5603, 0.7799, 0.7465], ["Dy", 0.4386, 0.2085, 0.7342], ["O", 0.5633, 0.8228, 0.9973], ["O", 0.6152, 0.7449, 0.229], ["O", 0.1594, 0.2106, 0.3713], ["Dy", 0.4829, 0.4724, 0.0787], ["O", 0.3907, 0.6022, 0.7107], ["N", 0.4177, 0.0464, 0.0857], ["Dy", 0.0635, 0.3338, 0.2564], ["Al", 0.6475, 0.2776, 0.5744], ["Dy", 0.982, 0.6132, 0.2396], ["O", 0.107, 0.4011, 0.8702], ["Al", 0.1339, 0.7961, 0.763], ["Dy", 0.2622, 0.1157, 0.2189], ["O", 0.2745, 0.8371, 0.705], ["Al", 0.8256, 0.3476, 0.4745], ["Dy", 0.9603, 0.4652, 0.9895], ["O", 0.6384, 0.3569, 0.0584], ["N", 0.0793, 0.9247, 0.8448], ["O", 0.1145, 0.5176, 0.1093], ["O", 0.4459, 0.1728, 0.2942], ["Dy", 0.2902, 0.5279, 0.3129], ["O", 0.3079, 0.9599, 0.3155], ["O", 0.7753, 0.7459, 0.6229], ["O", 0.3662, 0.4274, 0.4551], ["O", 0.416, 0.0098, 0.8096], ["Dy", 0.213, 0.8085, 0.3389], ["Dy", 0.4162, 0.0618, 0.4558], ["O", 0.0228, 0.9502, 0.3741], ["Dy", 0.5407, 0.1966, 0.0008], ["N", 0.5053, 0.2149, 0.5351], ["O", 0.0685, 0.2211, 0.6015], ["Dy", 0.7872, 0.2682, 0.1819], ["Al", 0.6868, 0.8734, 0.2803], ["O", 0.8496, 0.4321, 0.837], ["Al", 0.5169, 0.6613, 0.3165], ["Dy", 0.2649, 0.9862, 0.9506], ["Dy", 0.4399, 0.8529, 0.1503], ["Dy", 0.9715, 0.3555, 0.7058], ["O", 0.0995, 0.5008, 0.3501], ["Dy", 0.9745, 0.1355, 0.4608], ["N", 0.2901, 0.0967, 0.6181], ["O", 0.9549, 0.1878, 0.82], ["Dy", 0.0499, 0.588, 0.5258], ["Dy", 0.3811, 0.7236, 0.5763], ["Dy", 0.5964, 0.948, 0.8583], ["Dy", 0.4484, 0.6951, 0.8856], ["O", 0.7885, 0.9858, 0.9272], ["O", 0.7858, 0.8866, 0.1568], ["O", 0.3356, 0.3956, 0.1774], ["O", 0.7111, 0.9562, 0.7031], ["N", 0.8988, 0.2756, 0.3492], ["N", 0.9094, 0.6683, 0.4133], ["O", 0.9049, 0.0822, 0.1323], ["O", 0.8949, 0.4651, 0.5554], ["O", 0.1298, 0.4497, 0.624], ["N", 0.6643, 0.1187, 0.133], ["O", 0.5195, 0.5157, 0.2681], ["N", 0.3621, 0.702, 0.2527], ["O", 0.345, 0.3638, 0.6955], ["O", 0.6556, 0.5589, 0.7058], ["Dy", 0.5059, 0.3433, 0.3566], ["O", 0.7527, 0.8914, 0.4164], ["Dy", 0.793, 0.1235, 0.7378], ["Dy", 0.7457, 0.5873, 0.5027], ["Dy", 0.0235, 0.1597, 0.0027], ["O", 0.5924, 0.3405, 0.7141], ["Dy", 0.2347, 0.2944, 0.5436], ["Dy", 0.6704, 0.4381, 0.8583], ["O", 0.2262, 0.6795, 0.4713], ["O", 0.9379, 0.0046, 0.6335], ["O", 0.3236, 0.8057, 0.9966], ["O", 0.0286, 0.7601, 0.6486], ["O", 0.1623, 0.2353, 0.1207], ["O", 0.5886, 0.5877, 0.9622], ["O", 0.1529, 0.6715, 0.8441], ["Dy", 0.6304, 0.8554, 0.5592], ["Dy", 0.8917, 0.877, 0.7857], ["O", 0.3334, 0.5506, 0.9627], ["N", 0.8058, 0.2366, 0.5881], ["Dy", 0.7184, 0.7144, 0.0454], ["N", 0.5521, 0.677, 0.4766], ["Dy", 0.4928, 0.4673, 0.6157], ["O", 0.4249, 0.3234, 0.9368], ["Dy", 0.1969, 0.6705, 0.0339], ["Dy", 0.2344, 0.5051, 0.776], ["Dy", 0.1032, 0.0877, 0.7302], ["Al", 0.7742, 0.0186, 0.0792], ["N", 0.6669, 0.3975, 0.4674], ["O", 0.4438, 0.9104, 0.5622], ["O", 0.6143, 0.1449, 0.8354], ["O", 0.7815, 0.7397, 0.865], ["Al", 0.6935, 0.6982, 0.7455], ["O", 0.2, 0.1554, 0.8935], ["O", 0.1425, 0.006, 0.1073], ["Dy", 0.995, 0.928, 0.1878], ["Dy", 0.243, 0.345, 0.0002], ["O", 0.5589, 0.9596, 0.2899]]}, "run_times": ["r²SCAN and HSE06 on the channel's crystal in our DFT code (8 atoms): 279 s on 16 vCPUs (AMD EPYC).", "melt, quench and vibrations of the glass with PET-MAD, 6 runs (104 atoms): 2,412 to 2,528 s each on 4 vCPUs (AMD EPYC).", "r²SCAN relaxation of the glass in our DFT code, 6 runs (104 atoms): 136 to 326 s each on 16 vCPUs (AMD EPYC, Intel Xeon).", "levels of the glass in our DFT code, once with HSE06 and twice with dielectric-dependent PBE0, 6 runs (104 atoms): 237 to 625 s each on 16 vCPUs (AMD EPYC, Intel Xeon).", "melt and quench of the insulator on the channel with PET-MAD, 10 runs (241 atoms): 573 to 3,084 s each on 16 vCPUs (AMD EPYC, Intel Xeon).", "r²SCAN relaxation of the stack in our DFT code, 10 runs (241 atoms): 397 to 1,240 s each on 16 vCPUs (AMD EPYC, Intel Xeon)."]}